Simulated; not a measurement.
{"formula": "Pt12ZnSb3", "space_group": "P4/mmm", "property": "optical response and colour of a metal", "method": {"name": "r²SCAN", "program": "dft", "known_error": "In our tests on 21 metals, its reflectance near 633 nm missed the measured one by 4 percentage points in the median, but by 19 to 28 in copper, TiN and AuAl₂, and in an earlier test by 38 in VN."}, "notes": ["The spectrum is that of independent particles, without local fields or spin–orbit coupling. The free electrons' damping isn't calculated, but taken as 0.1 eV. The transitions between bands are smeared by 0.1 eV, and their lifetimes, which would smooth peaks and dips, are left out.", "A reflectance is a flat surface's at normal incidence, and the colour is that of its mirror reflection in daylight. They and ε are means over polarisations. The film is free-standing and has that mean ε, and the sunlight is AM1.5G. The sphere is far smaller than the wavelength, and a value for a range is a mean over photon energy.", "The lowest plasmon is taken as the first energy at which ε₁ rises through zero with an ε₂ under 2, or under 5 if that zero is sharp. The strongest peak of energy loss can lie far higher. Over 8 eV ε₁ often grazes zero, so the plasmon can be many eV wide, and another zero could have counted. Its energy hasn't been tested against measurement."], "values": {"unscreened_plasma_energy_of_free_electrons_eV": 2.53, "least_unscreened_plasma_energy_over_polarisations_eV": 1.97, "polarisation_of_plasmon_and_onset": "across c", "lowest_plasmon_eV": 22.63, "interband_onset_eV": null, "reflectance_percent": {"450 nm": 62, "550 nm": 62, "633 nm": 56, "650 nm": 56}, "permittivity_at_633_nm": {"ε1": 22, "ε2": 31}, "interband_ε2": {"0.5 eV": 25, "0.75 eV": 24, "1 eV": 19, "1.25 eV": 20, "1.5 eV": 25, "2 eV": 32, "3 eV": 22, "5 eV": 7.6}, "colour_CIELAB": {"L*": 82, "a*": -3, "b*": -1, "C*": 3}, "sunlight_absorbed_by_an_opaque_piece_percent": 44, "daylight_through_a_10_nm_film_percent": 10, "width_of_hyperbolic_range_eV": 0.0, "absorption_of_a_small_sphere_in_water_um2_per_um3": {"400 to 700 nm": 7.9, "700 to 1350 nm": 2.6}, "mean_interband_ε2_from_800_to_2500_nm": 22}, "structure": {"cell": {"a": 4.021, "c": 16.027}, "sites": [["Pt", "1a", 0, 0, 0], ["Pt", "1b", 0, 0, 0.5], ["Pt", "2g", 0, 0, 0.2513], ["Pt", "4i", 0, 0.5, 0.1186], ["Pt", "4i", 0, 0.5, 0.3746], ["Zn", "1c", 0.5, 0.5, 0], ["Sb", "1d", 0.5, 0.5, 0.5], ["Sb", "2h", 0.5, 0.5, 0.2355]], "relaxed_in": "r²SCAN", "starting_structure": "a calculated one from the Alexandria database"}, "ground_state": {"method": "r²SCAN", "program": "dft", "energy_above_hull_meV_per_atom": 81, "magnetic_order": "none"}, "notes_on_the_results": {"notes": ["The free electrons' plasma energy is 2.53 eV (2.8 across c and 2.0 along c). The plasmon is given for light polarised across c, where the crystal conducts best. That polarisation's ε₁ first rises through zero at 0.47 eV, but with an ε₂ of 30 that is too damped to count as a plasmon. The lowest zero that is sharp, or has little loss, is the plasmon at 22.63 eV.", "Up to 8 eV, the mean ε₂ of the transitions between bands has local peaks of 41 at 2.2 eV and 9.3 at 6.4 eV. For light polarised across c, the ε₂ of the transitions between bands is already over 1 at 0.3 eV, the lowest energy that is looked at, so no onset is given. A clear window, in which it stays under 1 just above the plasmon, is looked for only where the plasmon lies under 5 eV.", "The absorption of a small sphere of it in water has no strong, clear peak between 0.5 and 5 eV, but rises to 61 μm² per μm³ by 5 eV. The sphere's plasmon needs ε₁ near −3.5 and a small ε₂.", "From 2.41 eV to 2.61 eV, ε₁ is negative for one polarisation and positive for another, and that is the widest of several such stretches. But to count as hyperbolic it has to be larger in size than ε₂ in both, and no such range is 0.05 eV wide. Within that stretch it comes nearest at 2.47 eV, where ε is 3.0 + 32i across c and −3.7 + 38i along c.", "The remaining notes are on the crystal's structure and ground state.", "Spin–orbit coupling takes the ground state's density of states at the Fermi level from 0.41 to 0.31 per eV per atom."]}, "run_times": {"this_property": ["r²SCAN single point with independent-particle optics (16 atoms, 256 k-points, 128-point k-mesh for the optics, 279 bands, k·p interpolation between the k-points): 5.0 min on 4 vCPUs (Intel Xeon)."]}}